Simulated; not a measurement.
{"subject": "A step of wet etching: the Si–Cl bond of Si(OSiH₃)₃–Cl, attacked in water by water, with 3 further water molecules", "context": "The cluster is a free molecule that stands for one site of SiO₂ with leftover Cl, with no lattice to hold it. The etchant is met in rinses and every aqueous bath. Clusters and etchants are crossed systematically, so this needn't be a workable etch, and one step's rate isn't a film's etch rate.", "cluster_smiles": "[SiH3]O[Si:1](O[SiH3])(O[SiH3])[Cl:2]", "etchant_smiles": "[OH2:3]", "numbered_atoms": "1 is the centre, 2 leaves it, and 3 or an atom like it attacks. Protons on N, O, S and halogens are free to move, so the names are of the starting forms.", "total_charge": 0, "method": {"search": "A learned potential (OrbMol-v2), with a correction for the solvent that we fitted to DFT, searched at random for the complexes, intermediates and saddles, with protons passing directly or by way of the other molecules. It kept only paths on which the named etchant breaks the named bond, though a water may bind the centre too, and which leave the cluster's other bonds whole. So an attack by another of the molecules, on another bond or on a capping group may be faster. Most of that search ran on a quicker network that we taught to copy the potential, which then refined the lowest. All structures are closed shells, so no path by way of radicals, or of the solid's own electrons and holes, was searched.", "structures_and_vibrations": "B3LYP-D4 in PySCF, in a C-PCM continuum of water with SMD's radii (but at least 2 Å for metals), then converged the lowest candidates, followed each saddle downhill to both its ends by relaxations in short steps, and gave the vibrations, by differences of its forces. Its basis is def2-SVP on H to F, and def2-TZVP on heavier atoms without the main groups' f functions, with diffuse functions on N, chalcogens and halogens. Every structure, vibration and energy here is from DFT or beyond. ", "energies": "Final energies are single points by PySCF, in the def2-TZVPD basis with density fitting, in SMD's continuum of water at 25 °C, with SMD18's radii for Br and I and at least 2 Å for each metal. Elements past Kr have def2's scalar-relativistic core potentials, and there is no other relativity, no spin–orbit coupling and no counterpoise correction. The second continuum is C-PCM, with 1.2 times the van der Waals radii (1.32 Å for H, and at least 2.4 Å for metals) and no surface tensions. The values in a vacuum are on the same structures. There most ions with two or more negative charges don't bind their last electrons, which only the basis holds in. CCSD(T) is a composite estimate of its basis limit in a vacuum, with ωB97M-V's solvation energy added: Hartree–Fock in quadruple zeta, MP2's correlation extrapolated from triple and quadruple zeta (both by PySCF), and Psi4's DLPNO-CCSD(T) less its local MP2 in triple zeta, with its normal cut-offs, but for a tight one on pairs and looser ones on triples. The bases are jun-cc-pV(n+d)Z for H, B to F and Al to Cl, cc-pwCVnZ for the d block, and aug-cc-pwCVnZ less its highest diffuse shell for the heavier p block, with core potentials from Cu on. The d block's outer cores and the heavier p block's d shells are correlated, and other cores are frozen. On 14 small reactions of ours, the local approximation was 0.014 eV (0.6% of their mean size) from canonical CCSD(T) on average, and at most 0.04 eV (3%), and bound every complex a little too weakly.", "charges_and_bond_orders": "Charges, Wiberg's bond orders (both in intrinsic atomic orbitals) and frontier levels are ωB97M-V's in SMD. Atoms are numbered by their lines in that point's own structure, and angles are in degrees.", "free_energies": "A free energy adds to each method's energy the zero-point and thermal terms of a rigid rotor and harmonic oscillator, with Grimme's free-rotor entropy for soft modes, at 1 mol/L. Each state is the lowest arrangement that was found for it, with no symmetry number or entropy of conformers, so values are for one bond. Changes of conformer and of hydrogen bonds, the moves of protons away from an intermediate's centre or within the reactants' and products' complexes, and a metal's uptake of water are all taken to be fast.", "barriers_and_rates": "The barrier is the largest rise in free energy along the path, from the separate reactants, their complex, or any intermediate that is reached before that rise's top. B3LYP-D4, with estimated thermal terms, judges which minima off the path are so reached. But where such a minimum seemed deep enough to raise the barrier, and its way in lay within about 30 kJ/mol of that top, ωB97M-V at 25 °C settles it for all methods. Every method's barrier is along the path that is lowest by ωB97M-V, which needn't be its own lowest. Rates are Eyring's, with no tunnelling or recrossing. The continuum is that of pure water at 25 °C at every temperature, which is a rough stand-in for a hot or concentrated bath, and its own entropy is counted in the energy. Bringing molecules together costs a gas's entropy here, so a barrier from the separate reactants probably grows too fast with temperature, by roughly 15 kJ/mol in 100 K, and these rates give no reliable activation energy."}, "known_errors": "These calculations missed their check against measurements, in every method. On 31 measured rates of molecules in water, ωB97M-V's barriers are 13 kJ/mol (17%) off on average, which is over a hundredfold in rate. It orders 49 of 53 clearly different pairs of molecules' rates rightly, but its differences are about as far off as the measured ones are large. Against 19 etch rates of Si, Ge and their compounds, each taken as one site's barrier, it's 27 kJ/mol (30%) off, and orders only 16 of 21 clear pairs rightly, so it doesn't predict selectivities. Its 22 activation energies are 30 kJ/mol (51%) too low on average. No molecule tested an oxidation, fluoride's attack on Si, or any bond of Si or Ge but Si–O, and nothing tested HfO₂, ZrO₂, a low-k film or any III–V compound but AlN. In our own tests, three new searches in place of the one, with an earlier and less thorough way of following them up, moved 102 barriers by 4 kJ/mol (6%) on average, 13 of them by over 10, and by at most 26. Converging and vibrating the structures again in a triple-zeta basis on every atom moved 21 smaller cases' barriers by 1.2 kJ/mol (1.4%) on average, and by at most 4. The forces leave out the grid's response. Adding it, on a finer grid, moved 34 structures' free energies by 0.3 kJ/mol on average (0.4% of a typical barrier), and by at most 3.", "separate_reactants": {"about": "The zero of every level is the cluster alone at 1 mol/L, and the etchant together with its waters at 13.8 mol/L, which is pure water's 55.3 shared among such clusters, each in the continuum.", "cluster": {"centre": "Si3", "centre's_charge": 1.79, "centre's_neighbours": [{"atoms": "Si3–Cl4", "group": "Cl, which leaves", "length_ang": 2.071, "bond_order": 0.84, "charge": -0.37, "hydrogen_bonds_accepted": 0}, {"atoms": "Si3–O2", "group": "O(Si)", "length_ang": 1.607, "bond_order": 0.74, "charge": -1.01, "hydrogen_bonds_accepted": 0, "angle_from_the_leaving_atom": 108}, {"atoms": "Si3–O5", "group": "O(Si)", "length_ang": 1.607, "bond_order": 0.75, "charge": -1.01, "hydrogen_bonds_accepted": 0, "angle_from_the_leaving_atom": 108}, {"atoms": "Si3–O7", "group": "O(Si)", "length_ang": 1.606, "bond_order": 0.75, "charge": -1.01, "hydrogen_bonds_accepted": 0, "angle_from_the_leaving_atom": 109}], "highest_filled_eV": -11.166, "lowest_empty_eV": 0.632, "imaginary_modes_counted_as_real_per_cm": ["17i", "7i"]}, "etchant_with_its_waters": {"molecules": "4 H₂O", "highest_filled_eV": -11.552}}, "mechanism": "direct: no adduct of the new group was found to lie on the path", "lowest_path_found": [{"point": "the reactants' complex", "molecules": "Si₄H₉O₃Cl + 4 H₂O", "free_energy_at_25_C_kJ_per_mol": {"ωB97M-V": 25.8, "PBE0-D3(BJ)": 27.1, "r²SCAN-D4": 25.1, "LC-ωPBE-D3(BJ)": 26.2, "ωB97M-V in C-PCM": 31.5}, "energy_without_thermal_terms_by_ωB97M-V_kJ_per_mol": -31.8, "centre": "Si3", "centre's_charge": 1.78, "centre's_neighbours": [{"atoms": "Si3–Cl8", "group": "Cl, which leaves", "length_ang": 2.072, "bond_order": 0.84, "charge": -0.37, "hydrogen_bonds_accepted": 0}, {"atoms": "Si3–O2", "group": "O(Si)", "length_ang": 1.613, "bond_order": 0.74, "charge": -1.01, "hydrogen_bonds_accepted": 0, "angle_from_the_leaving_atom": 107}, {"atoms": "Si3–O4", "group": "O(Si)", "length_ang": 1.606, "bond_order": 0.75, "charge": -1.01, "hydrogen_bonds_accepted": 0, "angle_from_the_leaving_atom": 107}, {"atoms": "Si3–O6", "group": "O(Si)", "length_ang": 1.607, "bond_order": 0.75, "charge": -1.01, "hydrogen_bonds_accepted": 0, "angle_from_the_leaving_atom": 107}]}, {"point": "saddle 1", "what": "Between the two ends of its descents, Si3–O9 forms, Si3–Cl8 breaks, H23 moves from O9 to O11 and H26 moves from O11 to O12.", "unstable_mode_per_cm": "146i", "that_mode_mostly_changes": ["Si3–O9"], "free_energy_at_25_C_kJ_per_mol": {"ωB97M-V": 46.3, "PBE0-D3(BJ)": 53.8, "r²SCAN-D4": 48.0, "LC-ωPBE-D3(BJ)": 50.4, "ωB97M-V in C-PCM": 47.7}, "energy_without_thermal_terms_by_ωB97M-V_kJ_per_mol": -9.5, "centre": "Si3", "centre's_charge": 1.77, "centre's_neighbours": [{"atoms": "Si3–Cl8", "group": "Cl, which leaves", "length_ang": 2.179, "bond_order": 0.68, "charge": -0.43, "hydrogen_bonds_accepted": 1}, {"atoms": "Si3–O2", "group": "O(Si)", "length_ang": 1.611, "bond_order": 0.75, "charge": -1.0, "hydrogen_bonds_accepted": 0, "angle_from_the_leaving_atom": 99}, {"atoms": "Si3–O4", "group": "O(Si)", "length_ang": 1.615, "bond_order": 0.74, "charge": -1.01, "hydrogen_bonds_accepted": 0, "angle_from_the_leaving_atom": 100}, {"atoms": "Si3–O6", "group": "O(Si)", "length_ang": 1.611, "bond_order": 0.74, "charge": -1.0, "hydrogen_bonds_accepted": 0, "angle_from_the_leaving_atom": 97}, {"atoms": "Si3–O9", "group": "OH₂", "length_ang": 2.351, "bond_order": 0.18, "charge": -0.74, "hydrogen_bonds_accepted": 0, "angle_from_the_leaving_atom": 179}]}, {"point": "the products' complex", "molecules": "Si₄H₁₀O₄ + Cl⁻ + H₃O⁺ + 2 H₂O", "free_energy_at_25_C_kJ_per_mol": {"ωB97M-V": -10.7, "PBE0-D3(BJ)": -16.7, "r²SCAN-D4": -22.7, "LC-ωPBE-D3(BJ)": -8.9, "ωB97M-V in C-PCM": -6.9}, "energy_without_thermal_terms_by_ωB97M-V_kJ_per_mol": -73.5, "centre": "Si3", "centre's_charge": 1.94, "centre's_neighbours": [{"atoms": "Si3–Cl8", "group": "Cl, which leaves", "length_ang": 3.995, "bond_order": 0, "charge": -0.74, "hydrogen_bonds_accepted": 2}, {"atoms": "Si3–O2", "group": "O(Si)", "length_ang": 1.617, "bond_order": 0.74, "charge": -1.01, "hydrogen_bonds_accepted": 0}, {"atoms": "Si3–O4", "group": "O(Si)", "length_ang": 1.638, "bond_order": 0.7, "charge": -1.01, "hydrogen_bonds_accepted": 1}, {"atoms": "Si3–O6", "group": "O(Si)", "length_ang": 1.61, "bond_order": 0.75, "charge": -1.01, "hydrogen_bonds_accepted": 0}, {"atoms": "Si3–O11", "group": "OH", "length_ang": 1.631, "bond_order": 0.75, "charge": -0.9, "hydrogen_bonds_accepted": 1}]}], "barrier": {"at_25_C_kJ_per_mol": {"ωB97M-V": 46.3, "PBE0-D3(BJ)": 53.8, "r²SCAN-D4": 48.0, "LC-ωPBE-D3(BJ)": 50.4, "ωB97M-V in C-PCM": 47.7}, "range_over_the_methods_kJ_per_mol": 7.5, "that_range_as_percent_of_ωB97M-V's_barrier": 16, "by_ωB97M-V_it_runs": "from the separate reactants to saddle 1", "its_parts_by_ωB97M-V_kJ_per_mol": {"energy_in_a_vacuum": -10.0, "the_continuum": 0.5, "zero_point_energy": 5.8, "thermal_enthalpy": 0.9, "minus_T_times_entropy": 49.1}, "the_same_rise_by_the_structures'_B3LYP-D4_kJ_per_mol": 53.6}, "rates": [{"celsius": 25, "barrier_by_ωB97M-V_kJ_per_mol": 46.3, "log10_of_the_rate_per_second_in_pure_water": {"ωB97M-V": 4.7, "PBE0-D3(BJ)": 3.4, "r²SCAN-D4": 4.4, "LC-ωPBE-D3(BJ)": 4.0, "ωB97M-V in C-PCM": 4.4}}, {"celsius": 80, "barrier_by_ωB97M-V_kJ_per_mol": 55.6, "log10_of_the_rate_per_second_in_pure_water": {"ωB97M-V": 4.6, "PBE0-D3(BJ)": 3.5, "r²SCAN-D4": 4.4, "LC-ωPBE-D3(BJ)": 4.0, "ωB97M-V in C-PCM": 4.4}}, {"celsius": 160, "barrier_by_ωB97M-V_kJ_per_mol": 68.9, "log10_of_the_rate_per_second_in_pure_water": {"ωB97M-V": 4.7, "PBE0-D3(BJ)": 3.7, "r²SCAN-D4": 4.4, "LC-ωPBE-D3(BJ)": 4.2, "ωB97M-V in C-PCM": 4.5}}], "net_reaction": {"about": "That bond's reaction with the neutral reagent, between separate molecules in the continuum with no explicit water, each at 1 mol/L but for water, which is pure. Against eight measured equilibria, ωB97M-V's net reactions are 28 kJ/mol (109%) too favourable for the four in which HF replaces a borate's OH, and 6 (47%) off on average for the rest.", "smiles": "O + [SiH3]O[Si](Cl)(O[SiH3])O[SiH3] >> Cl + O[Si](O[SiH3])(O[SiH3])O[SiH3]", "free_energy_at_25_C_kJ_per_mol": {"ωB97M-V": -9.4, "PBE0-D3(BJ)": -4.8, "r²SCAN-D4": -9.9, "LC-ωPBE-D3(BJ)": -7.4, "CCSD(T)": -8.7, "ωB97M-V in C-PCM": -14.8}, "energy_without_thermal_terms_by_ωB97M-V_kJ_per_mol": 0.1}, "other_saddles_or_held_points": {"about": "These are the structures' own B3LYP-D4 energies, with no thermal terms, above the reactants' complex. None is on the paths above.", "list": [{"between": ["the products' complex", "an adduct"], "is_a_saddle": true, "energy_kJ_per_mol": 14.6, "changing_bonds_ang": ["Si–Cl 2.52", "O–H 1.41", "O–H 1.07"]}, {"between": ["the reactants' complex", "an adduct"], "is_a_saddle": true, "energy_kJ_per_mol": 22.3, "changing_bonds_ang": ["Si–O 2.34"]}]}, "starts_in_the_search": 9196, "series": ["Si–Cl, with OH or OSiH₃ on the centre, in which what changes is the number of OSiH₃ groups on the centre", "Si(OSiH₃)₃–Cl with each etchant"], "structures_ang": {"the separate cluster": ["Si -2.147 -0.123 1.710", "O -0.904 -0.178 0.624", "Si 0.536 0.230 0.038", "Cl 1.531 1.336 1.479", "O 0.398 1.128 -1.287", "Si -0.341 2.349 -2.125", "O 1.414 -1.072 -0.302", "Si 2.034 -2.541 0.139", "H -3.301 0.547 1.069", "H -2.501 -1.512 2.077", "H -1.717 0.632 2.909", "H 0.199 3.647 -1.661", "H -0.042 2.149 -3.559", "H -1.802 2.292 -1.888", "H 2.637 -3.148 -1.068", "H 3.063 -2.338 1.184", "H 0.944 -3.398 0.659"], "the reactants' complex": ["Si -2.231 -0.366 -1.667", "O -1.655 0.087 -0.180", "Si -1.517 -0.290 1.383", "O -0.717 -1.662 1.620", "Si 0.523 -2.711 1.317", "O -0.881 0.946 2.190", "Si 0.341 1.491 3.163", "Cl -3.431 -0.589 2.120", "O 0.436 2.437 -0.714", "O 0.864 1.512 -3.272", "O 1.657 -0.903 -2.236", "O 1.585 0.149 0.287", "H -2.092 0.797 -2.568", "H -3.655 -0.754 -1.540", "H -1.437 -1.510 -2.170", "H 1.750 -2.268 2.011", "H 0.102 -4.026 1.854", "H 0.750 -2.823 -0.140", "H -0.280 2.106 4.358", "H 1.125 2.507 2.429", "H 1.206 0.361 3.570", "H -0.476 2.202 -0.483", "H 0.526 2.179 -1.665", "H 0.039 1.414 -3.771", "H 1.108 0.593 -2.994", "H 0.994 -1.608 -2.287", "H 1.653 -0.617 -1.288", "H 1.256 1.035 -0.003", "H 2.457 0.311 0.675"], "saddle 1": ["Si 1.294 1.687 1.883", "O 0.947 0.946 0.451", "Si -0.107 0.730 -0.749", "O 0.304 1.305 -2.201", "Si -0.045 2.445 -3.345", "O -1.065 -0.563 -0.679", "Si -1.399 -2.060 -1.291", "Cl -1.593 2.215 -0.175", "O 1.455 -0.910 -1.383", "O -2.424 -0.148 2.119", "O 1.996 -2.123 0.954", "O -0.132 -1.631 2.597", "H 1.686 3.092 1.624", "H 0.122 1.655 2.785", "H 2.425 0.955 2.494", "H 0.217 3.800 -2.807", "H -1.463 2.332 -3.757", "H 0.842 2.180 -4.500", "H -0.560 -3.084 -0.633", "H -1.177 -2.078 -2.755", "H -2.826 -2.329 -0.999", "H 2.258 -0.498 -1.734", "H 1.736 -1.384 -0.554", "H -2.681 0.314 2.932", "H -2.309 0.562 1.463", "H 1.209 -1.932 1.525", "H 2.025 -3.088 0.881", "H -0.918 -1.070 2.396", "H 0.185 -1.320 3.458"], "the products' complex": ["Si -3.387 2.301 -0.338", "O -1.929 1.719 0.168", "Si -0.642 0.766 -0.054", "O -0.758 -0.526 0.946", "Si -1.422 -0.888 2.431", "O -0.592 0.264 -1.583", "Si -0.379 -0.789 -2.830", "Cl 2.066 0.780 2.882", "O 3.165 -0.865 0.647", "O 3.001 0.914 -1.173", "O 0.729 1.587 0.268", "O 1.211 -2.417 0.098", "H -3.333 3.781 -0.323", "H -4.436 1.826 0.593", "H -3.670 1.817 -1.710", "H -0.566 -1.917 3.058", "H -2.786 -1.426 2.216", "H -1.491 0.331 3.266", "H 1.069 -0.928 -3.110", "H -1.071 -0.236 -4.016", "H -0.955 -2.106 -2.475", "H 3.166 -0.187 -0.135", "H 2.849 -0.341 1.458", "H 2.416 -1.544 0.439", "H 2.795 0.544 -2.046", "H 2.155 1.290 -0.837", "H 1.158 1.420 1.152", "H 0.442 -1.910 0.430", "H 1.196 -3.260 0.578"]}, "run_times": ["search by a learned potential (OrbMol-v2) plus a model of solvation (29 atoms): 862 s on 32 vCPUs (AMD EPYC).", "convergence of saddles, with the descents to their ends, by B3LYP-D4 in C-PCM water, in PySCF, 3 runs (29 atoms): 689 to 861 s each on 16 vCPUs (AMD EPYC).", "relaxation of the lowest candidates by B3LYP-D4 in C-PCM water, in PySCF, 3 runs (29 atoms): 649 to 784 s each on 16 vCPUs (AMD EPYC, Intel Xeon).", "vibrations by B3LYP-D4 in C-PCM water, in PySCF, 3 runs (29 atoms): 716 to 929 s each on 32 vCPUs (AMD EPYC).", "def2-TZVPD single points in PySCF, in four functionals in SMD water, and in ωB97M-V also in C-PCM and a vacuum, 5 runs (29 atoms): 536 to 743 s each on 8 vCPUs (AMD EPYC, Intel Xeon).", "search by a learned potential (OrbMol-v2) plus a model of solvation, 3 runs (12 to 18 atoms): 213 to 287 s each on 16 vCPUs (AMD EPYC).", "relaxation of the lowest candidates by B3LYP-D4 in C-PCM water, in PySCF, 2 runs (17 to 18 atoms): 188 to 395 s each on 8 vCPUs (AMD EPYC).", "vibrations by B3LYP-D4 in C-PCM water, in PySCF, 2 runs (17 to 18 atoms): 233 to 315 s each on 16 vCPUs (AMD EPYC).", "relaxation of the lowest candidates by B3LYP-D4 in C-PCM water, in PySCF, 3 runs (2 to 12 atoms): 16 to 133 s each on 4 vCPUs (AMD EPYC).", "vibrations by B3LYP-D4 in C-PCM water, in PySCF, 3 runs (2 to 12 atoms): 7 to 235 s each on 4 vCPUs (AMD EPYC, Intel Xeon).", "search by a learned potential (OrbMol-v2) plus a model of solvation, 2 runs (2 to 3 atoms): 9 to 10 s each on 4 vCPUs (AMD EPYC).", "def2-TZVPD single points in PySCF, in four functionals in SMD water, and in ωB97M-V also in C-PCM and a vacuum, 5 runs (2 to 18 atoms): 9 to 286 s each on 4 vCPUs (AMD EPYC)."]}